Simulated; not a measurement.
{"formula": "La5Sb3Br", "space_group": "P6_3/mcm", "property": "surface energy and work function", "of": {"face": "(0 0 0 1)", "termination": "half a plane of La2Br, with La3Sb3 at 1.69 Å beneath it as cut"}, "method": {"name": "r²SCAN+rVV10 on a slab", "program": "dft", "known_error": "In our r²SCAN tests, work functions were 0.2 eV too low on average and up to 0.7 (37 faces of 16 crystals), and five elements' mean surface energies within 21% of measurement; compounds' are untested."}, "notes": ["The slab was started in the crystal's magnetic order, and no other was tried at the face.", "The surface stress is rough: in our test on one face of a metal, it went from 0.8 to 1.9 N/m with the mesh and the thickness.", "The cut leaves half of one plane on each side, and a face that ends in a whole plane can have very different values.", "The cut breaks 14.9 La–Sb (3.45 to 3.53 Å), 9.9 La–La (3.38 to 3.91 Å) and 3.7 La–Br (3.15 Å) bonds per nm², for the two new faces together.", "The slab is bare and stoichiometric. A learned potential (PET-OMat) chose its cut and starting positions, from which r²SCAN+rVV10 relaxed it. A reconstruction may have been missed, and no other thickness was tried.", "The values leave out spin–orbit coupling."], "values": {"surface_energy_J_per_m2": 0.95, "work_function_eV": 2.54, "tensile_surface_stress_averaged_over_directions_N_per_m": 0.5, "outer_atoms_move_out_from_slab_middle_A": {"La": -0.19, "Br": 0.12}}, "structure": {"cell": {"a": 9.639, "c": 6.756}, "sites": [["La", "4d", "1/3", "2/3", 0], ["La", "6g", 0.2756, 0, 0.25], ["Sb", "6g", 0.6181, 0, 0.25], ["Br", "2b", 0, 0, 0]], "relaxed_in": "r²SCAN+rVV10", "starting_structure": "a calculated one from the Materials Project", "slab": {"atoms": 72, "thickness_A": 13.5, "surface_cell": {"a": 9.64, "b": 16.7, "gamma": 90.0}}}, "ground_state": {"method": "r²SCAN+rVV10", "program": "dft", "energy_above_hull_meV_per_atom": 0, "magnetic_order": "none"}, "notes_on_the_results": {"notes": ["Another cut of this face gives 0.93 J/m², as the mean of its two sides.", "Another cut of this face gives 0.94 J/m², as the mean of its two sides."]}, "run_times": {"this_property": ["The learned potential PET-OMat, first guess at the structure, which DFT may not use (18 atoms): 12 s on 4 vCPUs (Intel Xeon).", "The learned potential PET-OMat, screening and relaxations of candidate slabs, 3 runs (at most 96 atoms): from 52 s (1 face) to 2.5 min (12 faces) on 16 vCPUs, summing to 4.5 min.", "r²SCAN+rVV10 relaxation in a fixed cell, 4 runs (36 atoms, spin-polarised, cell with vacuum): from 4.7 min (16 k-points, 6 steps) to 18 min (24 k-points, 5 steps) on 16 vCPUs (Intel Xeon), summing to 40 min.", "r²SCAN+rVV10 relaxation in a fixed cell, 2 runs (72 atoms, spin-polarised, cell with vacuum): 14 min (12 k-points, 4 steps) and 15 min (8 k-points, 6 steps) on 32 vCPUs (Intel Xeon).", "r²SCAN+rVV10 single point, 16 runs (spin-polarised): from 3.5 min (36 atoms, 36 k-points, cell with vacuum) to 26 min (72 atoms, 24 k-points, cell with vacuum) on 16 vCPUs (Intel Xeon), summing to 3.0 h.", "Together these used 74 vCPU-hours.", "These runs were for 6 cuts of its faces together."]}}